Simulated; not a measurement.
{"formula": "CsNaAc2O4", "space_group": "Cmcm", "property": "refractive index and optical absorption", "method": {"name": "r²SCAN by independent particles, moved to HSE06's gap, without excitons, local fields, phonons or spin–orbit coupling", "program": "dft", "known_error": "In our tests on 54 crystals with direct gaps over 1.2 eV, it missed the refractive index measured below the gap by 3% on average, while Abbe numbers were about a quarter too high, and absorption near the edge was often only half the measured."}, "notes": ["Coordinates of k are in the reciprocal axes of the conventional cell.", "The remaining notes are on the crystal's structure and ground state.", "The gap in r²SCAN is typically 20 to 30% too narrow, by our tests.", "With spin–orbit coupling a gap in r²SCAN is usually too narrow, so it needn't be nearer the real one than the gap without."], "caution": "Some of these results are doubtful; see the notes after them.", "structure": {"cell": {"a": 3.916, "b": 12.884, "c": 13.022}, "sites": [["Cs", "4c", 0, 0.0895, 0.25], ["Na", "4c", 0, 0.8097, 0.25], ["Ac", "8f", 0, 0.3676, 0.0569], ["O", "4a", 0, 0, 0], ["O", "4c", 0, 0.3994, 0.25], ["O", "8f", 0, 0.2484, 0.5903]], "relaxed_in": "r²SCAN", "starting_structure": "a calculated one from the Alexandria database"}, "values": {"refractive_index_at_long_wavelengths": 1.87, "electronic_permittivity": 3.51, "refractive_index_at_589_nm": 1.91, "refractive_index_at_589_nm_by_polarisation": {"along a": 1.91, "along b": 1.92, "along c": 1.9}, "birefringence_at_long_wavelengths": 0.015, "birefringence_at_589_nm": 0.016, "abbe_number": 33, "onset_of_direct_absorption_at_1_per_μm_eV": 4.69, "onset_above_band_gap_eV": 0.38, "onset_of_direct_absorption_at_10_per_μm_eV": 5.22, "direct_absorption_at_589_nm_per_μm": 0, "efficiency_of_an_ideal_solar_cell_0.5_μm_thick_by_direct_absorption_percent": 0.0}, "ground_state": {"method": "r²SCAN", "program": "dft", "energy_above_hull_meV_per_atom": 37, "magnetic_order": "none"}, "notes_on_the_results": {"notes": ["Every transition is moved up by 0.81 eV, which makes the least direct gap 4.36 eV, as in HSE06. The band gap in HSE06 is 4.31 eV, and without phonons nothing is absorbed between the two.", "The transition across r²SCAN's least direct gap, at the zone-boundary point k = (0, 1, 0), is weak: its Kane energy 2|p|²/m is 0.01 eV, as a mean over polarisations (0.00 along a, 0.00 along b and 0.04 along c). The first transition at that point whose mean Kane energy is 1 eV or more lies 1.04 eV higher.", "Direct absorption that is under 1 per μm, but can still matter in a thick piece, begins at the least direct gap of 4.36 eV.", "Some polarisation reaches 1 per μm at 4.66 eV, and at 4.86 eV all of them do, a spread of 0.20 eV. By axis, it is first reached at 4.66 eV along a, 4.70 eV along b and 4.86 eV along c.", "Up to 11 eV, the mean ε₂, smoothed by 0.1 eV, has peaks of 4.2 at 7.1 eV and 3.6 at 9.9 eV.", "Spin–orbit coupling, which is left out, narrows the least direct gap by 0.10 eV, and may move the onsets by as much.", "The onsets share the error of HSE06's gap. In our tests on crystals other than halides to which it gave 4 to 6 eV, HSE06 missed 14 measured band gaps by 0.4 eV on average, nearly always too narrow, and 28 edges of absorption by as much, either way."]}, "run_times": {"this_property": ["HSE06 single point with band energies (16 atoms, 20 k-points, bands at 5 k-points): 34 s on 32 vCPUs (Intel Xeon).", "r²SCAN single point with independent-particle optics, 2 runs (16 atoms, 80 k-points): 47 s (1 k-point for the optics, 82 empty bands) and 30 min (111 empty bands, k·p interpolation between the k-points) on 4 vCPUs (Intel Xeon).", "Together these used 2.4 vCPU-hours."]}}